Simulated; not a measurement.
{"formula": "Bi2O2(SeO3)", "space_group": "Aem2", "property": "shifts of the vibrations at Γ with pressure", "method": {"name": "harmonic modes at Γ, from force constants by displacements in r²SCAN+rVV10, in cells with 2% less and more volume, with the shape and atoms relaxed", "program": "The DFT code, with our own scripts for the modes and their slopes", "known_error": "In our tests on 14 insulators without moments, half of 62 measured slopes, all under 10 cm⁻¹ per GPa, were met within 0.4, and nine in ten within 1.1."}, "notes": ["A Grüneisen parameter is −d ln ν/d ln V, and a slope is that times the frequency over the bulk modulus, both at zero pressure and 0 K.", "Under 50 cm⁻¹ neither a Grüneisen parameter nor a slope counts as a value, since a small error in the forces can change them much.", "In our tests, two codes' Grüneisen parameters differed by up to 0.15 for lines above 170 cm⁻¹, and mostly by up to 0.4 for those from 90 to 150, and none under 90 was compared. For a line near 90 cm⁻¹ that pressure softens fast, they were −5.9 and −4.4.", "Polar modes are taken at their transverse frequencies.", "The vibrations are calculated without spin–orbit coupling, which can shift them with such heavy atoms.", "The remaining notes are on the crystal's structure and ground state.", "Without spin–orbit coupling, a wide gap in r²SCAN+rVV10 of an oxide of Bi is typically within about 10% of the measured edge of absorption.", "With spin–orbit coupling a gap in r²SCAN+rVV10 is usually too narrow, so it needn't be nearer the real one than the gap without."], "caution": "Some of these results are doubtful; see the notes after them.", "structure": {"cell": {"a": 11.324, "b": 16.244, "c": 5.475}, "sites": [["Bi", "4c", 0.1193, 0.25, 0], ["Bi", "4c", 0.379, 0.25, 0.4682], ["Bi", "8d", 0.1113, 0.0851, 0.4653], ["Se", "8d", 0.3599, 0.0852, 0.9533], ["O", "4a", 0, 0, 0.2499], ["O", "4c", 0.2045, 0.25, 0.3635], ["O", "8d", 0.0109, 0.1625, 0.1958], ["O", "8d", 0.2301, 0.0548, 0.0796], ["O", "8d", 0.3029, 0.1565, 0.7525], ["O", "8d", 0.4221, 0.1452, 0.1732]], "relaxed_in": "r²SCAN+rVV10", "starting_structure": "a measured one from the Crystallography Open Database"}, "values": {"highest_mode_slope_cm-1_per_GPa": 3.7, "highest_mode_gruneisen_parameter": 0.22, "least_gruneisen_parameter_of_modes_from_50_cm-1": -1.4, "modes": [{"frequency_cm-1": 18, "symmetry": "B2", "allowed_in": "Raman and infrared", "gruneisen_parameter": null, "slope_cm-1_per_GPa": null, "kinetic_energy_and_motion": "Bi 63%, O 28%"}, {"frequency_cm-1": 42, "symmetry": "A2", "allowed_in": "Raman", "gruneisen_parameter": null, "slope_cm-1_per_GPa": null, "kinetic_energy_and_motion": "Bi 46%, O 37%, Se 17%"}, {"frequency_cm-1": 53, "symmetry": "B1", "allowed_in": "Raman and infrared", "gruneisen_parameter": 1.4, "slope_cm-1_per_GPa": 1.5, "kinetic_energy_and_motion": "Bi 71%, Se 17%"}, {"frequency_cm-1": 55, "symmetry": "A1", "allowed_in": "Raman and infrared", "gruneisen_parameter": 1.0, "slope_cm-1_per_GPa": 1.1, "kinetic_energy_and_motion": "Bi 67%, O 19%"}, {"frequency_cm-1": 56, "symmetry": "B1", "allowed_in": "Raman and infrared", "gruneisen_parameter": 0.2, "slope_cm-1_per_GPa": 0.2, "kinetic_energy_and_motion": "Bi 78%"}, {"frequency_cm-1": 57, "symmetry": "A2", "allowed_in": "Raman", "gruneisen_parameter": -0.2, "slope_cm-1_per_GPa": -0.2, "kinetic_energy_and_motion": "Bi 52%, O 44%"}, {"frequency_cm-1": 62, "symmetry": "A2", "allowed_in": "Raman", "gruneisen_parameter": 0.8, "slope_cm-1_per_GPa": 1.0, "kinetic_energy_and_motion": "Bi 66%, O 25%"}, {"frequency_cm-1": 64, "symmetry": "B2", "allowed_in": "Raman and infrared", "gruneisen_parameter": 1.9, "slope_cm-1_per_GPa": 2.5, "kinetic_energy_and_motion": "O 44%, Bi 40%, Se 16%"}, {"frequency_cm-1": 65, "symmetry": "A1", "allowed_in": "Raman and infrared", "gruneisen_parameter": 2.7, "slope_cm-1_per_GPa": 3.5, "kinetic_energy_and_motion": "Bi 86%"}, {"frequency_cm-1": 66, "symmetry": "B2", "allowed_in": "Raman and infrared", "gruneisen_parameter": 1.6, "slope_cm-1_per_GPa": 2.2, "kinetic_energy_and_motion": "Bi 52%, O 37%"}, {"frequency_cm-1": 71, "symmetry": "B2", "allowed_in": "Raman and infrared", "gruneisen_parameter": 3.0, "slope_cm-1_per_GPa": 4.2, "kinetic_energy_and_motion": "Bi 65%, O 30%"}, {"frequency_cm-1": 73, "symmetry": "A2", "allowed_in": "Raman", "gruneisen_parameter": 1.6, "slope_cm-1_per_GPa": 2.3, "kinetic_energy_and_motion": "Bi 66%, O 29%"}, {"frequency_cm-1": 78, "symmetry": "A1", "allowed_in": "Raman and infrared", "gruneisen_parameter": 1.4, "slope_cm-1_per_GPa": 2.1, "kinetic_energy_and_motion": "Bi 74%, O 21%"}, {"frequency_cm-1": 80, "symmetry": "B1", "allowed_in": "Raman and infrared", "gruneisen_parameter": 1.6, "slope_cm-1_per_GPa": 2.5, "kinetic_energy_and_motion": "Bi 69%, O 21%"}, {"frequency_cm-1": 80, "symmetry": "A1", "allowed_in": "Raman and infrared", "gruneisen_parameter": -1.4, "slope_cm-1_per_GPa": -2.2, "kinetic_energy_and_motion": "O 67%, Se 20%; turns SeO₃ groups"}, {"frequency_cm-1": 83, "symmetry": "A2", "allowed_in": "Raman", "gruneisen_parameter": 2.1, "slope_cm-1_per_GPa": 3.4, "kinetic_energy_and_motion": "Se 42%, O 37%, Bi 21%; shifts SeO₃ groups"}, {"frequency_cm-1": 84, "symmetry": "B1", "allowed_in": "Raman and infrared", "gruneisen_parameter": 0.7, "slope_cm-1_per_GPa": 1.1, "kinetic_energy_and_motion": "Bi 85%"}, {"frequency_cm-1": 86, "symmetry": "B2", "allowed_in": "Raman and infrared", "gruneisen_parameter": 2.1, "slope_cm-1_per_GPa": 3.6, "kinetic_energy_and_motion": "O 41%, Se 36%, Bi 23%; shifts SeO₃ groups"}, {"frequency_cm-1": 94, "symmetry": "B1", "allowed_in": "Raman and infrared", "gruneisen_parameter": 1.9, "slope_cm-1_per_GPa": 3.5, "kinetic_energy_and_motion": "Bi 51%, O 31%, Se 18%"}, {"frequency_cm-1": 94, "symmetry": "A2", "allowed_in": "Raman", "gruneisen_parameter": 0.8, "slope_cm-1_per_GPa": 1.6, "kinetic_energy_and_motion": "Bi 75%, O 19%"}, {"frequency_cm-1": 95, "symmetry": "B1", "allowed_in": "Raman and infrared", "gruneisen_parameter": 1.2, "slope_cm-1_per_GPa": 2.2, "kinetic_energy_and_motion": "O 60%, Bi 37%"}, {"frequency_cm-1": 102, "symmetry": "A1", "allowed_in": "Raman and infrared", "gruneisen_parameter": 1.7, "slope_cm-1_per_GPa": 3.4, "kinetic_energy_and_motion": "Bi 74%, O 15%"}, {"frequency_cm-1": 113, "symmetry": "A1", "allowed_in": "Raman and infrared", "gruneisen_parameter": 0.8, "slope_cm-1_per_GPa": 1.8, "kinetic_energy_and_motion": "Bi 68%, O 18%"}, {"frequency_cm-1": 116, "symmetry": "B1", "allowed_in": "Raman and infrared", "gruneisen_parameter": 1.1, "slope_cm-1_per_GPa": 2.6, "kinetic_energy_and_motion": "Bi 72%, O 19%"}, {"frequency_cm-1": 124, "symmetry": "A2", "allowed_in": "Raman", "gruneisen_parameter": 1.3, "slope_cm-1_per_GPa": 3.3, "kinetic_energy_and_motion": "O 41%, Se 30%, Bi 29%"}, {"frequency_cm-1": 125, "symmetry": "A1", "allowed_in": "Raman and infrared", "gruneisen_parameter": 1.8, "slope_cm-1_per_GPa": 4.4, "kinetic_energy_and_motion": "Se 42%, O 36%, Bi 22%; shifts SeO₃ groups"}, {"frequency_cm-1": 126, "symmetry": "B1", "allowed_in": "Raman and infrared", "gruneisen_parameter": 0.7, "slope_cm-1_per_GPa": 1.7, "kinetic_energy_and_motion": "Se 47%, O 40%; shifts SeO₃ groups"}, {"frequency_cm-1": 129, "symmetry": "B2", "allowed_in": "Raman and infrared", "gruneisen_parameter": 1.1, "slope_cm-1_per_GPa": 2.8, "kinetic_energy_and_motion": "O 43%, Se 43%"}, {"frequency_cm-1": 133, "symmetry": "B2", "allowed_in": "Raman and infrared", "gruneisen_parameter": 1.9, "slope_cm-1_per_GPa": 5.1, "kinetic_energy_and_motion": "Bi 57%, O 30%"}, {"frequency_cm-1": 135, "symmetry": "A2", "allowed_in": "Raman", "gruneisen_parameter": 1.5, "slope_cm-1_per_GPa": 4.1, "kinetic_energy_and_motion": "Se 44%, O 34%, Bi 22%"}, {"frequency_cm-1": 136, "symmetry": "A1", "allowed_in": "Raman and infrared", "gruneisen_parameter": 1.1, "slope_cm-1_per_GPa": 3.0, "kinetic_energy_and_motion": "O 51%, Bi 27%, Se 22%"}, {"frequency_cm-1": 137, "symmetry": "B1", "allowed_in": "Raman and infrared", "gruneisen_parameter": 0.9, "slope_cm-1_per_GPa": 2.4, "kinetic_energy_and_motion": "Se 40%, O 40%, Bi 20%"}, {"frequency_cm-1": 146, "symmetry": "B1", "allowed_in": "Raman and infrared", "gruneisen_parameter": 1.0, "slope_cm-1_per_GPa": 3.0, "kinetic_energy_and_motion": "Bi 82%"}, {"frequency_cm-1": 149, "symmetry": "A1", "allowed_in": "Raman and infrared", "gruneisen_parameter": 0.7, "slope_cm-1_per_GPa": 2.1, "kinetic_energy_and_motion": "Bi 71%, O 19%"}, {"frequency_cm-1": 150, "symmetry": "A2", "allowed_in": "Raman", "gruneisen_parameter": 0.6, "slope_cm-1_per_GPa": 1.8, "kinetic_energy_and_motion": "Bi 94%"}, {"frequency_cm-1": 154, "symmetry": "B2", "allowed_in": "Raman and infrared", "gruneisen_parameter": 1.3, "slope_cm-1_per_GPa": 4.0, "kinetic_energy_and_motion": "Bi 49%, O 29%, Se 22%"}, {"frequency_cm-1": 159, "symmetry": "B1", "allowed_in": "Raman and infrared", "gruneisen_parameter": 0.8, "slope_cm-1_per_GPa": 2.4, "kinetic_energy_and_motion": "O 69%, Bi 19%"}, {"frequency_cm-1": 163, "symmetry": "A1", "allowed_in": "Raman and infrared", "gruneisen_parameter": 0.7, "slope_cm-1_per_GPa": 2.1, "kinetic_energy_and_motion": "Bi 54%, O 34%"}, {"frequency_cm-1": 164, "symmetry": "A2", "allowed_in": "Raman", "gruneisen_parameter": 1.6, "slope_cm-1_per_GPa": 5.3, "kinetic_energy_and_motion": "O 67%, Se 32%"}, {"frequency_cm-1": 171, "symmetry": "A1", "allowed_in": "Raman and infrared", "gruneisen_parameter": 2.04, "slope_cm-1_per_GPa": 7.0, "kinetic_energy_and_motion": "O 64%, Se 25%"}, {"frequency_cm-1": 171, "symmetry": "B2", "allowed_in": "Raman and infrared", "gruneisen_parameter": 1.59, "slope_cm-1_per_GPa": 5.5, "kinetic_energy_and_motion": "O 63%, Se 24%"}, {"frequency_cm-1": 190, "symmetry": "A2", "allowed_in": "Raman", "gruneisen_parameter": 0.55, "slope_cm-1_per_GPa": 2.1, "kinetic_energy_and_motion": "O 73%; turns SeO₃ groups"}, {"frequency_cm-1": 195, "symmetry": "B2", "allowed_in": "Raman and infrared", "gruneisen_parameter": 0.8, "slope_cm-1_per_GPa": 3.1, "kinetic_energy_and_motion": "O 88%"}, {"frequency_cm-1": 199, "symmetry": "A1", "allowed_in": "Raman and infrared", "gruneisen_parameter": -0.03, "slope_cm-1_per_GPa": -0.1, "kinetic_energy_and_motion": "O 75%, Se 20%; turns SeO₃ groups"}, {"frequency_cm-1": 209, "symmetry": "B2", "allowed_in": "Raman and infrared", "gruneisen_parameter": 0.41, "slope_cm-1_per_GPa": 1.7, "kinetic_energy_and_motion": "O 70%, Bi 22%"}, {"frequency_cm-1": 216, "symmetry": "A2", "allowed_in": "Raman", "gruneisen_parameter": 0.79, "slope_cm-1_per_GPa": 3.4, "kinetic_energy_and_motion": "O 90%"}, {"frequency_cm-1": 229, "symmetry": "B2", "allowed_in": "Raman and infrared", "gruneisen_parameter": 0.84, "slope_cm-1_per_GPa": 3.8, "kinetic_energy_and_motion": "O 83%, Bi 16%"}, {"frequency_cm-1": 231, "symmetry": "B1", "allowed_in": "Raman and infrared", "gruneisen_parameter": 0.74, "slope_cm-1_per_GPa": 3.4, "kinetic_energy_and_motion": "O 78%, Se 19%; turns SeO₃ groups"}, {"frequency_cm-1": 233, "symmetry": "A1", "allowed_in": "Raman and infrared", "gruneisen_parameter": -0.1, "slope_cm-1_per_GPa": -0.5, "kinetic_energy_and_motion": "O 70%, Bi 30%"}, {"frequency_cm-1": 257, "symmetry": "B2", "allowed_in": "Raman and infrared", "gruneisen_parameter": 0.95, "slope_cm-1_per_GPa": 4.9, "kinetic_energy_and_motion": "O 95%; stretches Bi–O"}, {"frequency_cm-1": 268, "symmetry": "A2", "allowed_in": "Raman", "gruneisen_parameter": 0.88, "slope_cm-1_per_GPa": 4.7, "kinetic_energy_and_motion": "O 96%"}, {"frequency_cm-1": 277, "symmetry": "B1", "allowed_in": "Raman and infrared", "gruneisen_parameter": 0.54, "slope_cm-1_per_GPa": 3.0, "kinetic_energy_and_motion": "O 93%; stretches Bi–O"}, {"frequency_cm-1": 285, "symmetry": "A1", "allowed_in": "Raman and infrared", "gruneisen_parameter": 0.51, "slope_cm-1_per_GPa": 2.9, "kinetic_energy_and_motion": "O 88%; stretches Bi–O"}, {"frequency_cm-1": 289, "symmetry": "B1", "allowed_in": "Raman and infrared", "gruneisen_parameter": 0.47, "slope_cm-1_per_GPa": 2.7, "kinetic_energy_and_motion": "O 94%; stretches Bi–O"}, {"frequency_cm-1": 309, "symmetry": "A1", "allowed_in": "Raman and infrared", "gruneisen_parameter": -0.29, "slope_cm-1_per_GPa": -1.8, "kinetic_energy_and_motion": "O 91%"}, {"frequency_cm-1": 325, "symmetry": "A2", "allowed_in": "Raman", "gruneisen_parameter": 0.35, "slope_cm-1_per_GPa": 2.2, "kinetic_energy_and_motion": "O 89%; bends SeO₃ groups"}, {"frequency_cm-1": 329, "symmetry": "B2", "allowed_in": "Raman and infrared", "gruneisen_parameter": 0.4, "slope_cm-1_per_GPa": 2.6, "kinetic_energy_and_motion": "O 88%; bends SeO₃ groups"}, {"frequency_cm-1": 338, "symmetry": "B1", "allowed_in": "Raman and infrared", "gruneisen_parameter": 0.46, "slope_cm-1_per_GPa": 3.1, "kinetic_energy_and_motion": "O 92%; bends SeO₃ groups"}, {"frequency_cm-1": 342, "symmetry": "A1", "allowed_in": "Raman and infrared", "gruneisen_parameter": 0.42, "slope_cm-1_per_GPa": 2.9, "kinetic_energy_and_motion": "O 90%; bends SeO₃ groups"}, {"frequency_cm-1": 346, "symmetry": "B1", "allowed_in": "Raman and infrared", "gruneisen_parameter": 0.61, "slope_cm-1_per_GPa": 4.3, "kinetic_energy_and_motion": "O 92%"}, {"frequency_cm-1": 371, "symmetry": "A2", "allowed_in": "Raman", "gruneisen_parameter": 0.53, "slope_cm-1_per_GPa": 4.0, "kinetic_energy_and_motion": "O 89%; bends SeO₃ groups"}, {"frequency_cm-1": 371, "symmetry": "B2", "allowed_in": "Raman and infrared", "gruneisen_parameter": 0.5, "slope_cm-1_per_GPa": 3.7, "kinetic_energy_and_motion": "O 89%; bends SeO₃ groups"}, {"frequency_cm-1": 377, "symmetry": "A1", "allowed_in": "Raman and infrared", "gruneisen_parameter": 0.44, "slope_cm-1_per_GPa": 3.3, "kinetic_energy_and_motion": "O 95%; bends SeO₃ groups"}, {"frequency_cm-1": 380, "symmetry": "B1", "allowed_in": "Raman and infrared", "gruneisen_parameter": 0.57, "slope_cm-1_per_GPa": 4.3, "kinetic_energy_and_motion": "O 94%; bends SeO₃ groups"}, {"frequency_cm-1": 392, "symmetry": "B2", "allowed_in": "Raman and infrared", "gruneisen_parameter": 0.29, "slope_cm-1_per_GPa": 2.2, "kinetic_energy_and_motion": "O 96%; stretches Bi–O"}, {"frequency_cm-1": 396, "symmetry": "A1", "allowed_in": "Raman and infrared", "gruneisen_parameter": 0.39, "slope_cm-1_per_GPa": 3.1, "kinetic_energy_and_motion": "O 98%; stretches Bi–O"}, {"frequency_cm-1": 416, "symmetry": "A2", "allowed_in": "Raman", "gruneisen_parameter": 0.45, "slope_cm-1_per_GPa": 3.8, "kinetic_energy_and_motion": "O 76%, Se 23%; bends SeO₃ groups"}, {"frequency_cm-1": 417, "symmetry": "B2", "allowed_in": "Raman and infrared", "gruneisen_parameter": 0.45, "slope_cm-1_per_GPa": 3.7, "kinetic_energy_and_motion": "O 96%; stretches Bi–O"}, {"frequency_cm-1": 417, "symmetry": "B1", "allowed_in": "Raman and infrared", "gruneisen_parameter": 0.39, "slope_cm-1_per_GPa": 3.3, "kinetic_energy_and_motion": "O 76%, Se 23%; bends SeO₃ groups"}, {"frequency_cm-1": 426, "symmetry": "B2", "allowed_in": "Raman and infrared", "gruneisen_parameter": 0.5, "slope_cm-1_per_GPa": 4.3, "kinetic_energy_and_motion": "O 83%, Se 16%; bends SeO₃ groups"}, {"frequency_cm-1": 436, "symmetry": "A1", "allowed_in": "Raman and infrared", "gruneisen_parameter": 0.55, "slope_cm-1_per_GPa": 4.8, "kinetic_energy_and_motion": "O 80%, Se 19%; bends SeO₃ groups"}, {"frequency_cm-1": 440, "symmetry": "A2", "allowed_in": "Raman", "gruneisen_parameter": 0.63, "slope_cm-1_per_GPa": 5.6, "kinetic_energy_and_motion": "O 99%; stretches Bi–O"}, {"frequency_cm-1": 476, "symmetry": "B1", "allowed_in": "Raman and infrared", "gruneisen_parameter": 0.67, "slope_cm-1_per_GPa": 6.4, "kinetic_energy_and_motion": "O 99%; stretches Bi–O"}, {"frequency_cm-1": 489, "symmetry": "A2", "allowed_in": "Raman", "gruneisen_parameter": 0.26, "slope_cm-1_per_GPa": 2.6, "kinetic_energy_and_motion": "O 99%; stretches Bi–O"}, {"frequency_cm-1": 515, "symmetry": "A1", "allowed_in": "Raman and infrared", "gruneisen_parameter": 0.3, "slope_cm-1_per_GPa": 3.1, "kinetic_energy_and_motion": "O 96%; stretches Bi–O"}, {"frequency_cm-1": 519, "symmetry": "B1", "allowed_in": "Raman and infrared", "gruneisen_parameter": 0.16, "slope_cm-1_per_GPa": 1.6, "kinetic_energy_and_motion": "O 94%; stretches Bi–O"}, {"frequency_cm-1": 525, "symmetry": "A2", "allowed_in": "Raman", "gruneisen_parameter": 0.49, "slope_cm-1_per_GPa": 5.2, "kinetic_energy_and_motion": "O 98%; stretches Bi–O"}, {"frequency_cm-1": 559, "symmetry": "B1", "allowed_in": "Raman and infrared", "gruneisen_parameter": 0.3, "slope_cm-1_per_GPa": 3.4, "kinetic_energy_and_motion": "O 98%; stretches Bi–O"}, {"frequency_cm-1": 575, "symmetry": "B2", "allowed_in": "Raman and infrared", "gruneisen_parameter": 0.22, "slope_cm-1_per_GPa": 2.5, "kinetic_energy_and_motion": "O 98%; stretches Bi–O"}, {"frequency_cm-1": 615, "symmetry": "B1", "allowed_in": "Raman and infrared", "gruneisen_parameter": 0.23, "slope_cm-1_per_GPa": 2.8, "kinetic_energy_and_motion": "O 95%; stretches Bi–O"}, {"frequency_cm-1": 630, "symmetry": "A1", "allowed_in": "Raman and infrared", "gruneisen_parameter": 0.27, "slope_cm-1_per_GPa": 3.4, "kinetic_energy_and_motion": "O 93%; stretches Bi–O"}, {"frequency_cm-1": 649, "symmetry": "A1", "allowed_in": "Raman and infrared", "gruneisen_parameter": 0.32, "slope_cm-1_per_GPa": 4.2, "kinetic_energy_and_motion": "O 83%, Se 16%; stretches Se–O antisymmetrically"}, {"frequency_cm-1": 654, "symmetry": "B1", "allowed_in": "Raman and infrared", "gruneisen_parameter": 0.41, "slope_cm-1_per_GPa": 5.3, "kinetic_energy_and_motion": "O 81%, Se 18%; stretches Se–O antisymmetrically"}, {"frequency_cm-1": 662, "symmetry": "B2", "allowed_in": "Raman and infrared", "gruneisen_parameter": 0.33, "slope_cm-1_per_GPa": 4.3, "kinetic_energy_and_motion": "O 83%, Se 17%; stretches Se–O antisymmetrically"}, {"frequency_cm-1": 664, "symmetry": "A2", "allowed_in": "Raman", "gruneisen_parameter": 0.35, "slope_cm-1_per_GPa": 4.6, "kinetic_energy_and_motion": "O 83%, Se 17%; stretches Se–O antisymmetrically"}, {"frequency_cm-1": 692, "symmetry": "B2", "allowed_in": "Raman and infrared", "gruneisen_parameter": 0.34, "slope_cm-1_per_GPa": 4.8, "kinetic_energy_and_motion": "O 80%, Se 19%; stretches Se–O antisymmetrically"}, {"frequency_cm-1": 693, "symmetry": "A2", "allowed_in": "Raman", "gruneisen_parameter": 0.39, "slope_cm-1_per_GPa": 5.4, "kinetic_energy_and_motion": "O 82%, Se 18%; stretches Se–O antisymmetrically"}, {"frequency_cm-1": 727, "symmetry": "B1", "allowed_in": "Raman and infrared", "gruneisen_parameter": 0.23, "slope_cm-1_per_GPa": 3.4, "kinetic_energy_and_motion": "O 83%, Se 17%; stretches Se–O antisymmetrically"}, {"frequency_cm-1": 773, "symmetry": "A1", "allowed_in": "Raman and infrared", "gruneisen_parameter": 0.2, "slope_cm-1_per_GPa": 3.1, "kinetic_energy_and_motion": "O 83%, Se 16%; stretches Se–O antisymmetrically"}, {"frequency_cm-1": 793, "symmetry": "B2", "allowed_in": "Raman and infrared", "gruneisen_parameter": 0.18, "slope_cm-1_per_GPa": 2.9, "kinetic_energy_and_motion": "O 90%; stretches Se–O symmetrically"}, {"frequency_cm-1": 797, "symmetry": "A2", "allowed_in": "Raman", "gruneisen_parameter": 0.25, "slope_cm-1_per_GPa": 4.0, "kinetic_energy_and_motion": "O 90%; stretches Se–O symmetrically"}, {"frequency_cm-1": 807, "symmetry": "B1", "allowed_in": "Raman and infrared", "gruneisen_parameter": 0.24, "slope_cm-1_per_GPa": 4.0, "kinetic_energy_and_motion": "O 91%; stretches Se–O symmetrically"}, {"frequency_cm-1": 817, "symmetry": "A1", "allowed_in": "Raman and infrared", "gruneisen_parameter": 0.22, "slope_cm-1_per_GPa": 3.7, "kinetic_energy_and_motion": "O 90%; stretches Se–O symmetrically"}], "bulk_modulus_GPa": 50, "percent_change_of_axes_for_1_percent_of_volume": {"a": 0.48, "b": 0.31, "c": 0.22}}, "ground_state": {"method": "r²SCAN+rVV10", "program": "dft", "energy_above_hull_meV_per_atom": 0, "magnetic_order": "none"}, "notes_on_the_results": {"notes": ["The lowest frequency is too near zero to tell whether the crystal would distort, since for such a vibration a real one under 20 cm⁻¹ can't be told from an imaginary one.", "In its harmonic spectrum, by frozen waves, a mode at Γ or on the zone's boundary is too soft, beside the calculation's noise, to be sure of its frequency or that it's real.", "The remaining notes are on the crystal's structure and ground state.", "The ground state's band edges weren't searched for again with spin–orbit coupling, so its gap with that may be too wide."]}, "run_times": {"this_property": ["r²SCAN+rVV10 relaxation in a fixed cell, 6 runs (32 atoms, 96 k-points): from 37 s (1 step) to 3.1 min (8 steps) on 16 vCPUs (AMD EPYC), summing to 12 min.", "r²SCAN+rVV10 finite-difference Γ-point phonons with their ground state, 3 runs (32 atoms, 24 k-points): 5.7 to 8.9 min each on 16 vCPUs (AMD EPYC), summing to 23 min.", "Together these used 9.5 vCPU-hours."]}}